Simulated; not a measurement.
{"formula": "Rb3At2Br", "space_group": "Immm", "property": "refractive index and optical absorption", "method": {"name": "r²SCAN with spin–orbit coupling, by independent particles, with the shift that would give HSE06's gap without the coupling, and without excitons, local fields or phonons", "program": "dft", "known_error": "In our tests it missed 15 measured gaps of compounds of Tl, Pb or Bi by 0.4 eV on average, mostly too low, and eight refractive indices were 4% too high."}, "notes": ["Each transition is smeared by 0.1 eV, which limits how well an onset is placed.", "The onsets rest on HSE06's gap, which is too narrow in such halides, and leave out excitons, which lower a real edge and so take back part of that error. In our tests on five, that gap lay from 1.5 eV under the measured edge of absorption to 0.3 above it.", "The remaining notes are on the crystal's structure and ground state.", "Nearly all the compounds of At from which the hull is built are copies of like elements' compounds, so a missing competing phase is likelier than usual.", "Spin–orbit coupling, left out unless a result names it, is strong in At. In our r²SCAN tests it raised four astatides' formation energies by 0.2 eV per At atom, lowered KAtF₄'s by as much, and narrowed the astatides' gaps by up to 0.9 eV.", "The gap in r²SCAN+rVV10 is typically 20 to 30% too narrow, by our tests.", "With spin–orbit coupling a gap in r²SCAN+rVV10 is usually too narrow, so it needn't be nearer the real one than the gap without."], "values": {"refractive_index_at_long_wavelengths": 1.75, "electronic_permittivity": 3.07, "refractive_index_at_589_nm": 1.81, "birefringence_at_long_wavelengths": 0.004, "birefringence_at_589_nm": 0.005, "abbe_number": 18, "onset_of_direct_absorption_at_1_per_μm_eV": 3.4, "onset_above_band_gap_eV": 0.09, "onset_of_direct_absorption_at_10_per_μm_eV": 4.77, "direct_absorption_at_589_nm_per_μm": 0, "efficiency_of_an_ideal_solar_cell_0.5_μm_thick_by_direct_absorption_percent": 1.8}, "structure": {"cell": {"a": 5.105, "b": 7.296, "c": 15.459}, "sites": [["Rb", "2a", 0, 0, 0], ["Rb", "4i", 0, 0, 0.3492], ["At", "4j", 0.5, 0, 0.1721], ["Br", "2d", 0.5, 0, 0.5]], "relaxed_in": "r²SCAN+rVV10", "starting_structure": "a guess, made by putting other elements into another crystal's structure, with its cell estimated from like compounds, by learned potentials and a fit to DFT's volumes"}, "ground_state": {"method": "r²SCAN+rVV10", "program": "dft", "energy_above_hull_meV_per_atom": 15, "magnetic_order": "none"}, "notes_on_the_results": {"notes": ["Every transition is moved up by 0.35 eV, which without the coupling would make the least direct gap 4.07 eV, as in HSE06. The coupling narrows r²SCAN's least direct gap by 0.76 eV, to 2.96 eV, which the shift makes 3.31 eV. It narrows r²SCAN's band gap by 0.76 eV, and the same change turns the 4.07 eV in HSE06 into 3.31 eV.", "Some polarisation reaches 1 per μm at 3.33 eV, and at 3.48 eV all of them do, a spread of 0.15 eV. By axis, it is first reached at 3.33 eV along a, 3.39 eV along b and 3.48 eV along c.", "Up to 10 eV, the mean ε₂, smoothed by 0.1 eV, has peaks of 3.8 at 5.8 eV and 3.5 at 8.0 eV.", "Without the coupling, by the same functional and shift, absorption would reach 1 per μm at 4.15 eV, which is 0.08 eV above its band gap of 4.07 eV; the spread between polarisations would be 0.21 eV; the index at 589 nm would be 1.77; the Abbe number would be 23.2; a film's efficiency would be 0.0%."]}, "run_times": {"this_property": ["r²SCAN single point, 2 runs (6 atoms): 18 s (135 k-points) and 20 s (48 k-points) on 4 vCPUs (Intel Xeon).", "r²SCAN single point with band energies, 2 runs (6 atoms, 48 k-points): 14 s (bands at 4 k-points) and 38 s (bands at 60 k-points) on 4 vCPUs (Intel Xeon).", "HSE06 single point with band energies (6 atoms, 32 k-points, bands at 3 k-points): 28 s on 16 vCPUs (Intel Xeon).", "r²SCAN+SOC single point with band energies (6 atoms, 48 k-points, with a search for the band edges over many further k-points): 46 s on 16 vCPUs (AMD EPYC).", "r²SCAN+SOC single point with independent-particle optics (6 atoms, 135 k-points, 3,645-point k-mesh for the optics, 96 empty bands): 28 min on 32 vCPUs (Intel Xeon).", "r²SCAN single point with independent-particle optics (6 atoms, 135 k-points, 3,645-point k-mesh for the optics, 48 empty bands): 63 s on 16 vCPUs (AMD EPYC).", "r²SCAN single point with independent-particle optics (6 atoms, 64 k-points, 48 empty bands, k·p interpolation between the k-points): 4.6 min on 4 vCPUs (Intel Xeon).", "Together these used 16 vCPU-hours."]}}